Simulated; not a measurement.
{"formula": "Ag3PO4", "space_group": "I-42m", "property": "elastic stiffness", "method": {"name": "r²SCAN, from the stresses under small strains with the atoms relaxed, at 0 K", "program": "dft", "known_error": "In our tests of r²SCAN on semiconductors and insulators without moments, the bulk modulus was typically 6% from the measured one (167 crystals), and the shear modulus 4%, mostly too high (57). The strained cells have tetrahedra with Blöchl's correction."}, "notes": ["The remaining notes are on the crystal's structure and ground state.", "r²SCAN puts Cu's and Ag's filled d levels too high, so such a compound's gap is typically 0.8 to 1.5 eV too narrow, and can close."], "caution": "Some of these results are doubtful; see the notes after them.", "structure": {"cell": {"a": 4.874, "c": 9.634}, "sites": [["Ag", "2a", 0, 0, 0], ["Ag", "4d", 0, 0.5, 0.25], ["P", "2b", 0, 0, 0.5], ["O", "8i", 0.1831, 0.1831, 0.4074]], "relaxed_in": "r²SCAN", "starting_structure": "a calculated one from the Open Quantum Materials Database"}, "values": {"bulk_modulus_GPa": null, "shear_modulus_GPa": null, "young_modulus_GPa": null, "poisson_ratio": null, "elastically_stable": null, "elastic_constants_GPa": null, "density_g_per_cm3": 6.07}, "measured": ["Measured on Ag3PO4 (P-43n): density 6.37 g/cm³."], "ground_state": {"method": "r²SCAN", "program": "dft", "energy_above_hull_meV_per_atom": 35, "magnetic_order": "none"}, "notes_on_the_results": {"notes": ["A strain of about 1% moves atoms by up to 0.32 Å, too far for the stresses to be taken as linear in it, so there are no reliable elastic constants. The crystal is very soft along that motion, or unstable. Atoms of the site Ag1, counting that element's sites in the structure's order, move furthest, one of them roughly along c, under the strain ε₃ = +1%, ε₆ = −1.5% (x along a and y in the plane of a and b).", "A linear fit to the stresses all the same gives, in GPa, C₁₁ = 78.7, C₁₂ = 72.2, C₁₃ = 72.9, C₃₃ = 117, C₄₄ = −38.9, C₆₆ = 1.1 (atoms relaxed under strains of about 1%, x along a and y in the plane of a and b). By those the crystal would be mechanically unstable, but such a fit can't show that it is. These numbers may be far off, and don't count as results.", "The remaining notes are on the crystal's structure and ground state.", "The crystal lies 35 meV per atom above another structure of this formula, one built by analogy with a form of Ag₃VO₄, in space group C2/c.", "Another structure of this formula, a measured one (COD 1007043) in space group P-43n, lies 23 meV per atom below the crystal."]}, "run_times": {"this_property": ["r²SCAN relaxation in a fixed cell for the elastic constants, 4 runs (8 atoms, 14×14×14 k-mesh): from 22 s (10 steps) to 44 s (9 steps) on 16 vCPUs (AMD EPYC), summing to 2.4 min."]}}